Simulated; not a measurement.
{"formula": "Bi4V2O11", "space_group": "P2_1/c", "property": "band gap", "method": {"name": "HSE06, without phonons or spin–orbit coupling, but for the values that name the coupling", "program": "dft", "known_error": "In our tests on 25 oxides of early transition metals to which it gave 2 to 4 eV, HSE06 missed the measured gap, mostly an edge of absorption, by 0.4 eV on average, and was usually too wide."}, "notes": ["HSE06's band edges were sought on its k-mesh, at points where the ground state's bands lie at or near their edges, and where its own levels pointed to a narrower gap. So a place that symmetry doesn't fix is usually taken from those bands, and is only rough.", "The change that spin–orbit coupling makes to the gap is from HSE06 made self-consistent with it.", "Coordinates of k are in the reciprocal axes of the conventional cell."], "caution": "The crystal's structure or ground state is in some doubt; see the notes after the results.", "structure": {"cell": {"a": 8.013, "b": 11.344, "c": 5.701, "beta": 108.53}, "sites": [["Bi", "4e", 0.3385, 0.1267, 0.4814], ["Bi", "4e", 0.339, 0.6256, 0.3877], ["V", "4e", 0.0184, 0.6139, 0.7243], ["O", "2a", 0, 0, 0], ["O", "4e", 0.1136, 0.7256, 0.629], ["O", "4e", 0.1632, 0.5551, 0.9838], ["O", "4e", 0.1884, 0.1523, 0.774], ["O", "4e", 0.4924, 0.7465, 0.241], ["O", "4e", 0.4946, 0.5059, 0.7468]], "relaxed_in": "r²SCAN", "starting_structure": "a calculated one from the Materials Project"}, "values": {"band_gap_eV": 3.55, "gap_type": "indirect, but nearly direct", "valence_top_at": "near k = (0, 0.11, 0.42)", "conduction_bottom_at": "Γ", "least_direct_gap_eV": 3.57, "least_direct_gap_at": "Γ", "band_gap_with_spin_orbit_eV": 3.44, "least_direct_gap_with_spin_orbit_eV": 3.46}, "ground_state": {"method": "r²SCAN", "program": "dft", "energy_above_hull_meV_per_atom": 6, "band_gap_eV": 2.67, "band_gap_with_spin_orbit_eV": 2.61, "magnetic_order": "none"}, "notes_on_the_results": {"notes": ["The remaining notes are on the crystal's structure and ground state.", "The crystal's relaxation began in space group P2_1 with 34 atoms in the primitive cell, and ended within 0.03 Å of the higher symmetry of space group P2_1/c.", "Such an estimate is often off by about 10 meV per atom. The estimate rests on a structure that a learned potential relaxed, and DFT didn't."]}, "run_times": {"this_property": ["HSE06 single point with band energies (34 atoms, 24 k-points, bands at 7 k-points): 90 s on 32 vCPUs (AMD EPYC).", "HSE06 single point with band energies (34 atoms, 8 k-points, bands at 1 k-point): 31 s on 16 vCPUs (AMD EPYC 9R45).", "HSE06+SOC single point with band energies (34 atoms, 8 k-points, bands at 1 k-point): 6.8 min on 32 vCPUs (Intel Xeon).", "Together these used 4.6 vCPU-hours."]}}